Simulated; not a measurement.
{"formula": "SrVO2(PO4)", "space_group": "P2_1/c", "property": "Bader charges", "method": {"name": "r²SCAN, with Bader's analysis of the density", "program": "our DFT code", "known_error": "In our tests on over 100 crystals, our DFT code's and VASP's mean charges of an element differed by 0.01 e in the median, and by about 0.3 e at most, in perchlorates, where our DFT code's match a calculation with all the electrons."}, "notes": ["Sites are numbered by element in the order of the structure's list, and are given only where an element's atoms differ by 0.05 e or more.", "A Bader charge is not an oxidation state: in a salt it's usually smaller, and in an alloy it also counts how the atoms share the space.", "Our own script averages the atoms' charges, and gives any maximum of the density on a bond between two like atoms of a non-metal or metalloid to those atoms.", "The remaining notes are on the crystal's structure and ground state.", "In our tests on thirteen oxides of pentavalent V, the gap in r²SCAN was from 13% narrower than the measured one to 30% wider, and more often wider."], "values": {"mean_charges_e": {"Sr": 1.72, "V": 2.32, "P": 3.87, "O": -1.32}, "charges_of_unlike_sites_e": {"O1": -0.9, "O2": -1.56, "O3": -1.46, "O4": -0.99, "O5": -1.46, "O6": -1.53}, "mean_basin_volumes_Å3": {"Sr": 17.2, "V": 6.5, "P": 2.8, "O": 14.6}}, "structure": {"cell": {"a": 5.492, "b": 9.799, "c": 8.493, "beta": 91.08}, "sites": [["Sr", "4e", 0.1468, 0.1875, 0.425], ["V", "4e", 0.338, 0.59, 0.4116], ["P", "4e", 0.3362, 0.608, 0.7851], ["O", "4e", 0.0819, 0.6349, 0.3293], ["O", "4e", 0.1185, 0.5781, 0.8851], ["O", "4e", 0.257, 0.6617, 0.6182], ["O", "4e", 0.3106, 0.0735, 0.9672], ["O", "4e", 0.4739, 0.0311, 0.2702], ["O", "4e", 0.4924, 0.2169, 0.6411]], "relaxed_in": "r²SCAN", "starting_structure": "a measured one from the Crystallography Open Database"}, "ground_state": {"method": "r²SCAN", "program": "our DFT code", "energy_above_hull_meV_per_atom": 0, "magnetic_order": "none"}, "run_times": {"this_property": ["Our DFT code, r²SCAN single point with Bader charges (36 atoms, 90 k-points): 29 s on 16 vCPUs (AMD EPYC)."]}}